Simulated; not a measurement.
{"formula": "Rb5NaF6", "space_group": "C2/m", "property": "Bader charges", "method": {"name": "r²SCAN, with Bader's analysis of the density", "program": "our DFT code", "known_error": "In our tests on over 100 crystals, our DFT code's and VASP's mean charges of an element differed by 0.01 e in the median, and by about 0.3 e at most, in perchlorates, where our DFT code's match a calculation with all the electrons."}, "notes": ["A Bader charge is not an oxidation state: in a salt it's usually smaller, and in an alloy it also counts how the atoms share the space.", "Our own script averages the atoms' charges, and gives any maximum of the density on a bond between two like atoms of a non-metal or metalloid to those atoms.", "The remaining notes are on the crystal's structure and ground state.", "The gap of a halide in r²SCAN is typically 25 to 35% too narrow, by our tests."], "values": {"mean_charges_e": {"Rb": 0.88, "Na": 0.91, "F": -0.88}, "mean_basin_volumes_Å3": {"Rb": 25.6, "Na": 9.6, "F": 18.3}}, "structure": {"cell": {"a": 6.733, "b": 11.649, "c": 6.691, "beta": 109.65}, "sites": [["Rb", "2a", 0, 0, 0], ["Rb", "4g", 0, 0.3324, 0], ["Rb", "4h", 0, 0.1665, 0.5], ["Na", "2d", 0, 0.5, 0.5], ["F", "4i", 0.2767, 0, 0.7311], ["F", "8j", 0.2298, 0.3482, 0.7336]], "relaxed_in": "r²SCAN", "starting_structure": "a calculated one from the Alexandria database"}, "ground_state": {"method": "r²SCAN", "program": "our DFT code", "energy_above_hull_meV_per_atom": 42, "magnetic_order": "none"}, "run_times": {"this_property": ["Our DFT code, r²SCAN single point with Bader charges (12 atoms, 180 k-points): 36 s on 4 vCPUs (Intel Xeon)."]}}